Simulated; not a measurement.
{"formula": "La2MoO6", "space_group": "I4_1/acd", "property": "surface energy and band edges", "of": {"face": "(1 1 2)", "termination": "O, with 2 La at 0.31 Å beneath it as cut"}, "method": {"name": "r²SCAN on a slab, with HSE06 for the band edges that are marked so", "program": "dft", "known_error": "In our tests on ten faces, ionisation energies were on average 0.4 eV off in HSE06 and 0.8 in r²SCAN, and up to 1.1 and 1.7 too low (MgO), and seven faces' affinities 0.3 and 0.4 eV off on average, and up to 0.9 and 1.2; the surface energy is untested."}, "notes": ["The cut breaks 17.7 La–O (2.37 to 2.72 Å) bonds per nm², for the two new faces together.", "The slab is bare and stoichiometric. A learned potential (PET-OMat) chose its cut and starting positions, from which r²SCAN relaxed it, with its middle held. A reconstruction may have been missed.", "The remaining notes are on the crystal's structure and ground state.", "In a wide-gap oxide of Ti, V, Nb, Ta, Mo or W, the gap in r²SCAN is typically 0 to 15% below the measured edge of absorption, by our tests."], "caution": "Some of these results are doubtful; see the notes after them.", "structure": {"origin_choice": 2, "cell": {"a": 5.8, "c": 32.116}, "sites": [["La", "16d", 0, 0.25, 0.0385], ["Mo", "8a", 0, 0.25, 0.375], ["O", "16e", 0.2439, 0, 0.25], ["O", "32g", 0.1667, 0.0816, 0.8398]], "relaxed_in": "r²SCAN", "starting_structure": "a calculated one from the Materials Project", "slab": {"atoms": 180, "thickness_A": 19.9, "surface_cell": {"a": 8.2, "b": 16.57, "gamma": 90.0}}}, "values": {"surface_energy_J_per_m2": 0.7, "ionisation_energy_eV": 5.51, "electron_affinity_eV": 2.46, "ionisation_energy_hse06_eV": 6.14, "electron_affinity_hse06_eV": 2.14, "gap_at_face_eV": 3.05, "tensile_surface_stress_averaged_over_directions_N_per_m": 0.0, "outer_atoms_move_out_from_slab_middle_A": {"O": 0.1}}, "ground_state": {"method": "r²SCAN", "program": "dft", "energy_above_hull_meV_per_atom": 0, "magnetic_order": "none"}, "notes_on_the_results": {"notes": ["Relaxing moves O atoms by up to 1.0 Å, so the values are of a face that has rearranged, and may no longer end as it was cut."]}, "run_times": {"this_property": ["The learned potential PET-OMat, first guess at the structure, which DFT may not use (36 atoms): 7 s on 4 vCPUs (AMD EPYC).", "The learned potential PET-OMat, screening and relaxations of candidate slabs, 4 runs: from 3.9 min (at most 128 atoms, 1 face) to 14 min (at most 128 atoms, 8 faces) on 16 vCPUs (AMD EPYC), summing to 34 min.", "r²SCAN relaxation in a fixed cell, 6 runs (cell with vacuum): from 31 s (72 atoms, 3 k-points, 7 steps) to 3.1 min (216 atoms, 2 k-points, 6 steps) on 16 vCPUs (AMD EPYC), summing to 9.2 min.", "r²SCAN single point, 9 runs (cell with vacuum): from 17 s (72 atoms, 3 k-points) to 2.1 min (180 atoms, 6 k-points) on 16 vCPUs (AMD EPYC), summing to 8.9 min.", "r²SCAN single point, 3 runs (36 atoms): from 28 s (24 k-points) to 40 s (40 k-points) on 4 vCPUs (AMD EPYC), summing to 1.8 min.", "r²SCAN single point with band energies, 3 runs (cell with vacuum): from 2.7 min (108 atoms, 8 k-points, bands at 22 k-points) to 4.9 min (216 atoms, 3 k-points, bands at 10 k-points) on 16 vCPUs (AMD EPYC), summing to 12 min.", "r²SCAN single point with band energies (36 atoms, 25 k-points, bands at 1 k-point): 19 s on 4 vCPUs (AMD EPYC).", "HSE06 single point with band energies (36 atoms, 25 k-points, bands at 3 k-points): 46 s on 16 vCPUs (AMD EPYC).", "HSE06 single point, out of memory (144 atoms, 2 k-points, cell with vacuum): 57 s on 16 vCPUs (AMD EPYC).", "HSE06 single point, 2 runs (cell with vacuum): 23 min (72 atoms, 3 k-points) and 89 min (108 atoms, 2 k-points) on 32 vCPUs.", "Together these used 77 vCPU-hours.", "These runs were for 3 cuts of its faces together."]}}